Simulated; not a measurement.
{"series": "A free film of α (corundum, R-3c) Ga2O3 with (01-12) faces, at its crystal's own lattice, bare", "what_changes": "the thickness", "about": "These values are gathered from the members' own records, and the series may have further members that aren't given here. A pair of members is compared in the methods that have both. The methods disagree on it if two put it in opposite orders, each by more than any stated margin, and it's otherwise too close to tell if one is within that margin. Signs are counted likewise. A percentage is null where the mean size is within the margin. Agreement between methods doesn't show that they're right.", "quantities": [{"quantity": "the mean surface energy of its two faces, in J/m²", "methods_and_checks": ["Single points, in VASP unless another code is named, on r²SCAN+rVV10 structures that the learned potential PET-MAD searched, at 0 K with static nuclei. One-shot HSE06 is HSE06's energy and levels on r²SCAN+rVV10's orbitals, without self-consistency. r²SCAN+rVV10's bare surface energies, as means over Wulff shapes, against 17 measured on oxides, nearly all by calorimetry on powders: 28% off on average (our mark is 25%), and 7 are too large in size; the changes between them are 79% off (mark 50%), and 37 of 49 go the right way. This missed our marks. The measurements disagree too: monoclinic ZrO2 has 3.45 J/m² by its heat of solution (Radha et al., 2009), and 1.93 by that of adsorbing water (Drazin and Castro, 2015). r²SCAN+rVV10's shifts of the outer atoms, against 18 from diffraction on TiO2, Al2O3, MgO and ZnO: 64% off on average (our mark is 40%), and 12 are too large in size; 16 of 18 have the right sign. This missed our marks. A search with twice the effort, from another seed, found a lower form, by over 0.02 J/m², in 0 of 40 bare films that keep their phase. The largest gain was 0.00 J/m², or 0% of their mean surface energy. The records give the forms so found, but a film with no such start may have missed as much."], "members": [{"member": "3 layers", "note": "Its cut leaves two unlike faces.", "r²SCAN+rVV10": 1.91, "r²SCAN": 1.666, "PBEsol": 1.494, "LDA": 1.738, "one-shot HSE06": 1.481, "HSE06": 1.476}, {"member": "4 layers", "r²SCAN+rVV10": 1.74, "r²SCAN": 1.501, "PBEsol": 1.359, "LDA": 1.561, "one-shot HSE06": 1.356, "HSE06": 1.352}, {"member": "6 layers", "r²SCAN+rVV10": 1.785, "r²SCAN": 1.54, "PBEsol": 1.396, "LDA": 1.604, "one-shot HSE06": 1.398}, {"member": "7 layers", "note": "Its cut leaves two unlike faces.", "r²SCAN+rVV10": 1.984, "r²SCAN": 1.724, "PBEsol": 1.552, "LDA": 1.8, "one-shot HSE06": 1.542}, {"member": "8 layers", "r²SCAN+rVV10": 1.782, "r²SCAN": 1.536, "PBEsol": 1.393, "LDA": 1.598, "one-shot HSE06": 1.393}, {"member": "10 layers", "r²SCAN+rVV10": 1.783, "r²SCAN": 1.537, "PBEsol": 1.394, "LDA": 1.598, "one-shot HSE06": 1.393}, {"member": "14 layers", "r²SCAN+rVV10": 1.782, "r²SCAN": 1.535, "PBEsol": 1.392, "LDA": 1.598, "one-shot HSE06": 1.392}], "agreement": {"margin": 0.02, "all methods": {"on_each_member's_sign": {"agree": 7, "disagree": 0}, "on_each_pair's_order": {"agree": 15, "disagree": 0, "too_close_to_tell": 6}}, "r²SCAN against r²SCAN+rVV10": {"on_each_member's_sign": {"agree": 7, "disagree": 0}, "on_each_pair's_order": {"agree": 15, "disagree": 0, "too_close_to_tell": 6}, "mean_difference": -0.247, "mean_absolute_difference_as_percent_of_the_mean_size": 13.5, "mean_absolute_difference_in_changes_between_members_as_percent_of_their_mean_size": 7.1}, "PBEsol against r²SCAN+rVV10": {"on_each_member's_sign": {"agree": 7, "disagree": 0}, "on_each_pair's_order": {"agree": 15, "disagree": 0, "too_close_to_tell": 6}, "mean_difference": -0.398, "mean_absolute_difference_as_percent_of_the_mean_size": 21.8, "mean_absolute_difference_in_changes_between_members_as_percent_of_their_mean_size": 21.0}, "LDA against r²SCAN+rVV10": {"on_each_member's_sign": {"agree": 7, "disagree": 0}, "on_each_pair's_order": {"agree": 15, "disagree": 0, "too_close_to_tell": 6}, "mean_difference": -0.181, "mean_absolute_difference_as_percent_of_the_mean_size": 9.9, "mean_absolute_difference_in_changes_between_members_as_percent_of_their_mean_size": 5.2}, "one-shot HSE06 against r²SCAN+rVV10": {"on_each_member's_sign": {"agree": 7, "disagree": 0}, "on_each_pair's_order": {"agree": 15, "disagree": 0, "too_close_to_tell": 6}, "mean_difference": -0.402, "mean_absolute_difference_as_percent_of_the_mean_size": 22.0, "mean_absolute_difference_in_changes_between_members_as_percent_of_their_mean_size": 26.1}, "HSE06 against r²SCAN+rVV10": {"on_each_member's_sign": {"agree": 2, "disagree": 0}, "on_each_pair's_order": {"agree": 1, "disagree": 0}, "mean_difference": -0.411, "mean_absolute_difference_as_percent_of_the_mean_size": 22.5, "mean_absolute_difference_in_changes_between_members_as_percent_of_their_mean_size": 27.1}}}, {"quantity": "the film's energy over the compound's usual crystal, in meV per cation", "methods_and_checks": ["Single points, in VASP unless another code is named, on r²SCAN+rVV10 structures that the learned potential PET-MAD searched, at 0 K with static nuclei. One-shot HSE06 is HSE06's energy and levels on r²SCAN+rVV10's orbitals, without self-consistency. r²SCAN+rVV10's bare surface energies, as means over Wulff shapes, against 17 measured on oxides, nearly all by calorimetry on powders: 28% off on average (our mark is 25%), and 7 are too large in size; the changes between them are 79% off (mark 50%), and 37 of 49 go the right way. This missed our marks. The measurements disagree too: monoclinic ZrO2 has 3.45 J/m² by its heat of solution (Radha et al., 2009), and 1.93 by that of adsorbing water (Drazin and Castro, 2015). r²SCAN+rVV10's shifts of the outer atoms, against 18 from diffraction on TiO2, Al2O3, MgO and ZnO: 64% off on average (our mark is 40%), and 12 are too large in size; 16 of 18 have the right sign. This missed our marks. A search with twice the effort, from another seed, found a lower form, by over 0.02 J/m², in 0 of 40 bare films that keep their phase. The largest gain was 0.00 J/m², or 0% of their mean surface energy. The records give the forms so found, but a film with no such start may have missed as much."], "members": [{"member": "3 layers", "note": "Its cut leaves two unlike faces.", "r²SCAN+rVV10": 1055.0, "r²SCAN": 949.8, "PBEsol": 850.8, "LDA": 954.9, "one-shot HSE06": 891.5, "HSE06": 889.3}, {"member": "4 layers", "r²SCAN+rVV10": 720.1, "r²SCAN": 651.1, "PBEsol": 588.2, "LDA": 641.1, "one-shot HSE06": 635.0, "HSE06": 634.1}, {"member": "6 layers", "r²SCAN+rVV10": 492.2, "r²SCAN": 454.4, "PBEsol": 410.8, "LDA": 437.4, "one-shot HSE06": 458.9}, {"member": "7 layers", "note": "Its cut leaves two unlike faces.", "r²SCAN+rVV10": 468.8, "r²SCAN": 437.1, "PBEsol": 392.5, "LDA": 420.4, "one-shot HSE06": 438.0}, {"member": "8 layers", "r²SCAN+rVV10": 368.2, "r²SCAN": 347.0, "PBEsol": 313.5, "LDA": 325.3, "one-shot HSE06": 361.4}, {"member": "10 layers", "r²SCAN+rVV10": 294.5, "r²SCAN": 283.5, "PBEsol": 255.9, "LDA": 258.9, "one-shot HSE06": 303.6}, {"member": "14 layers", "r²SCAN+rVV10": 209.9, "r²SCAN": 210.4, "PBEsol": 189.7, "LDA": 183.2, "one-shot HSE06": 237.4}], "agreement": {"margin": 3.0, "all methods": {"on_each_member's_sign": {"agree": 7, "disagree": 0}, "on_each_pair's_order": {"agree": 21, "disagree": 0}}, "r²SCAN against r²SCAN+rVV10": {"on_each_member's_sign": {"agree": 7, "disagree": 0}, "on_each_pair's_order": {"agree": 21, "disagree": 0}, "mean_difference": -39.3, "mean_absolute_difference_as_percent_of_the_mean_size": 7.7, "mean_absolute_difference_in_changes_between_members_as_percent_of_their_mean_size": 12.8}, "PBEsol against r²SCAN+rVV10": {"on_each_member's_sign": {"agree": 7, "disagree": 0}, "on_each_pair's_order": {"agree": 21, "disagree": 0}, "mean_difference": -86.8, "mean_absolute_difference_as_percent_of_the_mean_size": 16.8, "mean_absolute_difference_in_changes_between_members_as_percent_of_their_mean_size": 21.8}, "LDA against r²SCAN+rVV10": {"on_each_member's_sign": {"agree": 7, "disagree": 0}, "on_each_pair's_order": {"agree": 21, "disagree": 0}, "mean_difference": -55.4, "mean_absolute_difference_as_percent_of_the_mean_size": 10.7, "mean_absolute_difference_in_changes_between_members_as_percent_of_their_mean_size": 9.1}, "one-shot HSE06 against r²SCAN+rVV10": {"on_each_member's_sign": {"agree": 7, "disagree": 0}, "on_each_pair's_order": {"agree": 21, "disagree": 0}, "mean_difference": -40.4, "mean_absolute_difference_as_percent_of_the_mean_size": 9.9, "mean_absolute_difference_in_changes_between_members_as_percent_of_their_mean_size": 22.4}, "HSE06 against r²SCAN+rVV10": {"on_each_member's_sign": {"agree": 2, "disagree": 0}, "on_each_pair's_order": {"agree": 1, "disagree": 0}, "mean_difference": -126.0, "mean_absolute_difference_as_percent_of_the_mean_size": 14.2, "mean_absolute_difference_in_changes_between_members_as_percent_of_their_mean_size": 23.8}}}, {"quantity": "the film's gap, in eV", "methods_and_checks": ["Single points, in VASP unless another code is named, on r²SCAN+rVV10 structures that the learned potential PET-MAD searched, at 0 K with static nuclei. One-shot HSE06 is HSE06's energy and levels on r²SCAN+rVV10's orbitals, without self-consistency. The crystals' ionisation energies in HSE06, one-shot or self-consistent, against 9 from photoemission on oxides and GaN: 7% off on average (our mark is 10%), and 3 are too large in size; the changes between them are 71% off (mark 50%), and 24 of 27 go the right way. This missed our marks. A search with twice the effort, from another seed, found a lower form, by over 0.02 J/m², in 0 of 40 bare films that keep their phase. The largest gain was 0.00 J/m², or 0% of their mean surface energy. The records give the forms so found, but a film with no such start may have missed as much. One-shot gaps are wider than self-consistent ones by 10% in TiO2, 32% in CeO2, and within 5% of them in our other compounds that had both."], "members": [{"member": "3 layers", "note": "Its cut leaves two unlike faces.", "r²SCAN+rVV10": 2.41, "one-shot HSE06": 3.59, "HSE06": 3.56}, {"member": "4 layers", "r²SCAN+rVV10": 2.91, "one-shot HSE06": 4.02, "HSE06": 4.01}, {"member": "6 layers", "r²SCAN+rVV10": 2.83, "one-shot HSE06": 3.95}, {"member": "7 layers", "note": "Its cut leaves two unlike faces.", "r²SCAN+rVV10": 2.29, "one-shot HSE06": 3.48}, {"member": "8 layers", "r²SCAN+rVV10": 2.94, "one-shot HSE06": 4.06}, {"member": "10 layers", "r²SCAN+rVV10": 2.96, "one-shot HSE06": 4.07}, {"member": "14 layers", "r²SCAN+rVV10": 2.99, "one-shot HSE06": 4.11}], "agreement": {"margin": 0.05, "all methods": {"on_each_member's_sign": {"agree": 7, "disagree": 0}, "on_each_pair's_order": {"agree": 16, "disagree": 0, "too_close_to_tell": 5}}, "one-shot HSE06 against r²SCAN+rVV10": {"on_each_member's_sign": {"agree": 7, "disagree": 0}, "on_each_pair's_order": {"agree": 16, "disagree": 0, "too_close_to_tell": 5}, "mean_difference": 1.14, "mean_absolute_difference_as_percent_of_the_mean_size": 41.1, "mean_absolute_difference_in_changes_between_members_as_percent_of_their_mean_size": 11.5}, "HSE06 against r²SCAN+rVV10": {"on_each_member's_sign": {"agree": 2, "disagree": 0}, "on_each_pair's_order": {"agree": 1, "disagree": 0}, "mean_difference": 1.12, "mean_absolute_difference_as_percent_of_the_mean_size": 42.3, "mean_absolute_difference_in_changes_between_members_as_percent_of_their_mean_size": 10.0}}}, {"quantity": "the crystal's ionisation energy through the film's faces, as their mean, in eV", "methods_and_checks": ["Single points, in VASP unless another code is named, on r²SCAN+rVV10 structures that the learned potential PET-MAD searched, at 0 K with static nuclei. One-shot HSE06 is HSE06's energy and levels on r²SCAN+rVV10's orbitals, without self-consistency. The crystals' ionisation energies in HSE06, one-shot or self-consistent, against 9 from photoemission on oxides and GaN: 7% off on average (our mark is 10%), and 3 are too large in size; the changes between them are 71% off (mark 50%), and 24 of 27 go the right way. This missed our marks. A search with twice the effort, from another seed, found a lower form, by over 0.02 J/m², in 0 of 40 bare films that keep their phase. The largest gain was 0.00 J/m², or 0% of their mean surface energy. The records give the forms so found, but a film with no such start may have missed as much. One-shot gaps are wider than self-consistent ones by 10% in TiO2, 32% in CeO2, and within 5% of them in our other compounds that had both."], "members": [{"member": "3 layers", "note": "Its cut leaves two unlike faces.", "r²SCAN+rVV10": 7.87, "one-shot HSE06": 8.65, "HSE06": 8.56}, {"member": "4 layers", "r²SCAN+rVV10": 7.21, "one-shot HSE06": 7.98, "HSE06": 7.85}, {"member": "6 layers", "r²SCAN+rVV10": 7.26, "one-shot HSE06": 8.04}, {"member": "7 layers", "note": "Its cut leaves two unlike faces.", "r²SCAN+rVV10": 7.98, "one-shot HSE06": 8.75}, {"member": "8 layers", "r²SCAN+rVV10": 7.3, "one-shot HSE06": 8.07}, {"member": "10 layers", "r²SCAN+rVV10": 7.33, "one-shot HSE06": 8.11}, {"member": "14 layers", "r²SCAN+rVV10": 7.32, "one-shot HSE06": 8.1}], "agreement": {"margin": 0.05, "all methods": {"on_each_member's_sign": {"agree": 7, "disagree": 0}, "on_each_pair's_order": {"agree": 16, "disagree": 0, "too_close_to_tell": 5}}, "one-shot HSE06 against r²SCAN+rVV10": {"on_each_member's_sign": {"agree": 7, "disagree": 0}, "on_each_pair's_order": {"agree": 16, "disagree": 0, "too_close_to_tell": 5}, "mean_difference": 0.776, "mean_absolute_difference_as_percent_of_the_mean_size": 10.4, "mean_absolute_difference_in_changes_between_members_as_percent_of_their_mean_size": 1.7}, "HSE06 against r²SCAN+rVV10": {"on_each_member's_sign": {"agree": 2, "disagree": 0}, "on_each_pair's_order": {"agree": 1, "disagree": 0}, "mean_difference": 0.665, "mean_absolute_difference_as_percent_of_the_mean_size": 8.8, "mean_absolute_difference_in_changes_between_members_as_percent_of_their_mean_size": 7.6}}}, {"quantity": "the mean surface stress, in N/m", "methods_and_checks": ["Single points, in VASP unless another code is named, on r²SCAN+rVV10 structures that the learned potential PET-MAD searched, at 0 K with static nuclei. One-shot HSE06 is HSE06's energy and levels on r²SCAN+rVV10's orbitals, without self-consistency. It hasn't been checked against measurements. A search with twice the effort, from another seed, found a lower form, by over 0.02 J/m², in 0 of 40 bare films that keep their phase. The largest gain was 0.00 J/m², or 0% of their mean surface energy. The records give the forms so found, but a film with no such start may have missed as much."], "members": [{"member": "3 layers", "note": "Its cut leaves two unlike faces.", "r²SCAN+rVV10": -0.18}, {"member": "4 layers", "r²SCAN+rVV10": 0.35}, {"member": "6 layers", "r²SCAN+rVV10": 0.8}, {"member": "7 layers", "note": "Its cut leaves two unlike faces.", "r²SCAN+rVV10": 0.04}, {"member": "8 layers", "r²SCAN+rVV10": 0.67}, {"member": "10 layers", "r²SCAN+rVV10": 0.47}, {"member": "14 layers", "r²SCAN+rVV10": 0.63}]}]}